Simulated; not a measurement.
{"formula": "WMo3Fe8", "space_group": "P3m1", "property": "magnetic ground state among collinear orders", "method": {"name": "r²SCAN", "program": "dft", "known_error": "On metals of V to Ni other than oxides and halides in our tests, it told rightly whether a magnet has a net moment or is an antiferromagnet in 82 of 96, made strong magnets' net moments 14% too large on average, and gave moments to 13 of 22 that have no magnetic order. Its competing phases and elements may have used any of our builds. Put on one zero, their energies agreed within 0.13 meV per atom in nine of ten, but about one magnetic run in fifty ended in another state."}, "notes": ["The moments are spins alone, and a site's is that within a sphere whose radius is about 0.4 of its atom's shortest bond.", "A label such as Mo1 counts that element's sites, in the structure's order.", "The values with spin–orbit coupling rest on a further run, with no atom moved and the spins started along c. All the others leave it out.", "Moments that are too large can reverse the polarisation's sign, as they do in iron.", "r²SCAN puts the magnetic metals Cr, Fe and Co too low in energy beside many of their compounds, so one that has been made can seem unstable, most of all where that element is among its competing phases.", "In our tests r²SCAN made most magnetic metals' net moments too large, a few by over half. A weak moment can be several times too large, and even a large one may not be real."], "caution": "Some of these results are doubtful; see the notes after them.", "values": {"magnetic_order": "ferromagnetic", "kind_of_order_is_decided_in_this_method": true, "net_moment_μB_per_formula_unit": 21.29, "magnetisation_T": 1.59, "site_moments_μB": {"Mo1": 0.19, "Mo2": 0.15, "Mo3": 0.26, "Fe1": 2.72, "Fe2": 2.69, "Fe3": 2.68, "Fe4": 2.69}, "spin_polarisation_at_fermi_level_percent": -1, "with_spin_orbit": {"sizes_of_spin_moments_μB": {"Mo": {"from": 0.16, "to": 0.26}, "Fe": 2.69}, "net_spin_moment_μB_per_formula_unit": 21.34}, "without_it_on_the_same_k_points": {"sizes_of_spin_moments_μB": {"Mo": {"from": 0.16, "to": 0.27}, "Fe": 2.7}, "net_spin_moment_μB_per_formula_unit": 21.42}, "list_of_orders": [{"order": "parallel spins", "energy_meV_per_magnetic_atom": 0}, {"order": "spins opposed in none of the Fe2–Fe3 pairs at 2.41 Å, none of the Fe2–Fe4 pairs at 2.41 Å, all of the Fe1–Fe3 pairs at 2.41 Å and none of the Fe1–Fe4 pairs at 2.41 Å", "energy_meV_per_magnetic_atom": 26}, {"order": "spins opposed in none of the Fe2–Fe3 pairs at 2.41 Å, all of the Fe2–Fe4 pairs at 2.41 Å, none of the Fe1–Fe3 pairs at 2.41 Å and none of the Fe1–Fe4 pairs at 2.41 Å", "energy_meV_per_magnetic_atom": 26}]}, "structure": {"cell": {"a": 4.799, "c": 7.823}, "sites": [["W", "1a", 0, 0, 0], ["Mo", "1a", 0, 0, 0.3783], ["Mo", "1b", "1/3", "2/3", 0.4999], ["Mo", "1b", "1/3", "2/3", 0.8794], ["Fe", "1c", "2/3", "1/3", 0.4394], ["Fe", "1c", "2/3", "1/3", 0.9394], ["Fe", "3d", 0.497, 0.503, 0.1891], ["Fe", "3d", 0.8364, 0.1636, 0.6898]], "relaxed_in": "r²SCAN", "starting_structure": "a calculated one from the Alexandria database"}, "ground_state": {"method": "r²SCAN", "program": "dft", "energy_above_hull_meV_per_atom": 140}, "notes_on_the_results": {"notes": ["By their coarse meshes of k-points, the list's energies can be several meV off.", "The polarisation is averaged over about 0.1 eV, and is negative since it favours the minority spin.", "This is the lowest state found from 19 collinear starts. The list's distances and energies, per Fe, are from rougher runs with fewer k-points, on the structure relaxed from parallel spins. With the two compared states relaxed and with the full k-points, the best other state lies 21 meV per Fe higher. The list leaves out further states, from +28 up."]}}